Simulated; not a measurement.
{"formula": "BN", "space_group": "F-43m", "property": "a dopant's or impurity's charge states, levels and formation energy", "of": {"defect": "H on N's site"}, "series": ["Guests on N's site in BN (F-43m)", "H on N's site in different crystals"], "results": {"r²SCAN": {"method": {"name": "r²SCAN supercell at one k-point, searched from several starting structures in PBEsol, corrected for its size, and set against HSE06's band edges, with the energies of the states that are stable or nearly so from a larger supercell of 280 atoms", "program": "VASP 6.6.1 for the supercells and the alignment of the band edges, and our DFT code for the host's permittivities, gap in HSE06 and competing phases, with our own scripts for the search, the relaxations and the size correction", "known_error": "As it's run here, against 16 measured levels of s and p elements on a site (12 in Si or Ge), this method was 0.09 eV off on average, or 7% of the gap (34% at worst), where guessing mid-gap is 31% off. That passed our mark. It gave no value for 2 more. The tests of the method as it's run here weren't blind: the calculation, and our rules for which values count, were refined after results on those cases had been seen, though nothing was fitted to them. Formation energies were checked only for 8 interstitial 3d metals in Si, and were 0.43 eV (16%) from measured ones on average, and mostly too low.", "formation_energies": "They are VASP's, all lowered by 0.12 eV, which is our DFT code's difference from it on single points at a charge of +2, each with its own elements. That is because VASP's PAW files here are lighter."}, "values": {"host_band_gap_in_HSE06_eV": 5.79, "stable_charges": [2, 1, 0, -2], "transition_levels": [{"charges": "+2/+1", "above_valence_band_eV": 3.18, "below_conduction_band_eV": 2.61}, {"charges": "+1/0", "above_valence_band_eV": 3.6, "below_conduction_band_eV": 2.19}, {"charges": "0/-2", "above_valence_band_eV": 4.02, "below_conduction_band_eV": 1.77}], "formation_energy_with_fermi_level_at_valence_band_top_eV": {"+2": -0.55, "+1": 2.63, "0": 6.23, "-1": 11.06, "-2": 14.27}, "formation_energy_with_fermi_level_in_mid_gap_eV": 5.24, "growth_for_these_energies": {"favours_the_defect": "most", "chemical_potentials_from_elements_at_0_K_eV": {"H": -0.71, "N": -2.63}, "in_equilibrium_with": ["elemental B", "H₂ gas at 1000 K and 1 bar"]}, "unpaired_electrons": {"+2": 0, "+1": 1, "0": 0, "-2": 0}}, "bader_charges": {"method": "Bader's partition of r²SCAN's density in our DFT code, on VASP's structures and spins, in units of e. They are usually much smaller than formal charges.", "by_the_cell's_charge": {"+2": {"guest": -0.45, "atom_that_it_replaces": -2.26, "nearest_neighbours": [{"element": "B", "count": 4, "mean_charge": 2.21, "in_the_perfect_crystal": 2.26}]}, "+1": {"guest": -0.62, "atom_that_it_replaces": -2.26, "nearest_neighbours": [{"element": "B", "count": 1, "mean_charge": 2.1, "in_the_perfect_crystal": 2.26}]}, "0": {"guest": -0.71, "atom_that_it_replaces": -2.26, "nearest_neighbours": [{"element": "B", "count": 1, "mean_charge": 2.12, "in_the_perfect_crystal": 2.26}]}, "−2": {"guest": 0.46, "atom_that_it_replaces": -2.26, "nearest_neighbours": [{"element": "N", "count": 1, "mean_charge": -2.03, "in_the_perfect_crystal": -2.26}]}}}, "second_code": {"method": "Our DFT code repeated the stable states in r²SCAN as single points on VASP's structures and spins, with its own PAW files and its own energies of the elements. It then searched each for a lower electronic state, with the spin free and the atoms held. The structures, the band edges, any change in a larger supercell and any hydrogen-like estimate are taken from the first calculation, so those aren't checked.", "levels_above_valence_band": {"(+2/+1)": {"VASP_eV": 3.18, "dft_eV": 3.18, "difference_as_percent_of_the_gap": 0.0}, "(+1/0)": {"VASP_eV": 3.6, "dft_eV": 3.6, "difference_as_percent_of_the_gap": 0.0}, "(0/−2)": {"VASP_eV": 4.02, "dft_eV": 4.01, "difference_as_percent_of_the_gap": -0.2}}, "formation_energy_from_the_elements_in_mid_gap": {"VASP_eV": 7.28, "dft_eV": 7.16, "difference_as_percent": -1.7}, "search_by_charge": {"+2": "It found no state more than 0.05 eV lower.", "+1": "It found no state more than 0.05 eV lower.", "0": "It found no state more than 0.05 eV lower.", "−2": "It found no state more than 0.05 eV lower."}}, "g0w0": {"method": "Our DFT code ran G₀W₀ from r²SCAN, without spin–orbit coupling, on the host's own cell, with a k-mesh of 6×6×6, and on the defect's closed shells, with the supercell's 128 sites and one k-point. A closed shell's quasiparticle gives the level with the atoms held, and our own code corrects that for the cell's size, taking its charge as a point. VASP's energy of the relaxation that follows is added where an electron leaves, and subtracted where one arrives. A level that takes several electrons at once is the mean of its steps. These levels weren't converged in the cell's size or checked against measurements, and a d or f level can depend strongly on the functional from which G₀W₀ starts.", "host's_gap_eV": 6.64, "levels": {"(+2/+1)": {"r²SCAN's_level_as_percent_of_HSE06's_gap": 55, "G₀W₀'s_level_above_its_valence_band_eV": 3.64, "as_percent_of_its_gap": 55, "steps": [{"from_charge": 2, "to_charge": 1, "G₀W₀'s_level_with_the_atoms_held_eV": 4.49, "r²SCAN's_relaxation_energy_eV": 0.96, "doubt": "Relaxed from its copy nearest the initial structure, the final state lies 0.11 eV higher in this supercell, so the relaxation energy is unsure by at least that difference.", "change_in_a_larger_supercell_eV": 0.12}]}, "(+1/0)": {"r²SCAN's_level_as_percent_of_HSE06's_gap": 62, "G₀W₀'s_level_above_its_valence_band_eV": 3.74, "as_percent_of_its_gap": 56, "steps": [{"from_charge": 0, "to_charge": 1, "G₀W₀'s_level_with_the_atoms_held_eV": 2.54, "r²SCAN's_relaxation_energy_eV": 1.17, "change_in_a_larger_supercell_eV": 0.03}]}, "(0/−2)": {"r²SCAN's_level_as_percent_of_HSE06's_gap": 69, "G₀W₀'s_level_above_its_valence_band_eV": 4.37, "as_percent_of_its_gap": 66, "steps": [{"from_charge": 0, "to_charge": -1, "G₀W₀'s_level_with_the_atoms_held_eV": 6.79, "r²SCAN's_relaxation_energy_eV": 1.45, "change_in_a_larger_supercell_eV": 0.04}, {"from_charge": -2, "to_charge": -1, "G₀W₀'s_level_with_the_atoms_held_eV": 2.94, "r²SCAN's_relaxation_energy_eV": 0.52, "change_in_a_larger_supercell_eV": -0.11}]}}}}, "HSE06": {"method": {"name": "HSE06 supercell at one k-point, with the atoms relaxed from where r²SCAN left them after a search in PBEsol, and corrected for its size, with r²SCAN's changes of energy in a larger supercell of 280 atoms", "program": "Our DFT code, after the semilocal runs in VASP 6.6.1, with our own scripts for the search, the relaxations and the size correction", "known_error": "As it's run here, against 18 measured levels of s and p elements on a site (13 in Si or Ge), this method was 0.08 eV off on average, or 9% of the gap (36% at worst), and mostly too high, where guessing mid-gap is 32% off. That passed our mark. The tests of the method as it's run here weren't blind: the calculation, and our rules for which values count, were refined after results on those cases had been seen, though nothing was fitted to them."}, "values": {"host_band_gap_eV": 5.79, "stable_charges": [2, 1, 0, -2], "transition_levels": [{"charges": "+2/+1", "above_valence_band_eV": 3.13, "below_conduction_band_eV": 2.66}, {"charges": "+1/0", "above_valence_band_eV": 3.41, "below_conduction_band_eV": 2.38}, {"charges": "0/-2", "above_valence_band_eV": 3.96, "below_conduction_band_eV": 1.83}]}}, "DD-RSH-CAM": {"method": {"name": "DD-RSH-CAM supercell at one k-point, with the atoms relaxed from where r²SCAN left them after a search in PBEsol, and corrected for its size, with r²SCAN's changes of energy in a larger supercell of 280 atoms", "program": "Our DFT code, after the semilocal runs in VASP 6.6.1, with our own scripts for the search, the relaxations and the size correction", "known_error": "As it's run here, against 16 measured levels of s and p elements on a site (13 in Si or Ge), this method was 0.10 eV off on average, or 10% of the gap (42% at worst), and mostly too high, where guessing mid-gap is 31% off. That passed our mark. It gave no value for 2 more. The tests of the method as it's run here weren't blind: the calculation, and our rules for which values count, were refined after results on those cases had been seen, though nothing was fitted to them."}, "values": {"host_band_gap_eV": 6.54, "stable_charges": [2, 1, 0, -2], "transition_levels": [{"charges": "+2/+1", "above_valence_band_eV": 3.66, "below_conduction_band_eV": 2.89}, {"charges": "+1/0", "above_valence_band_eV": 3.95, "below_conduction_band_eV": 2.6}, {"charges": "0/-2", "above_valence_band_eV": 4.44, "below_conduction_band_eV": 2.1}]}}}, "formation_energy_from_the_elements_in_mid_gap": {"about": "The guest comes from its element at 0 K, and any atom that it replaces returns to its own, so no compound limits their chemical potentials. The Fermi level is in the middle of HSE06's gap, and each method has its own lowest charge there. The elements have r²SCAN's structures and magnetic orders in each method, but for weak moments and moves worth under 0.05 eV, and any change that r²SCAN found in a larger supercell is added in each. Unless it's noted otherwise, the r²SCAN and rev-vdW-DF2 values are VASP's, shifted by our DFT code's difference from it on single points in r²SCAN. The HSE06 value comes from the same code and supercells as its levels, with no dispersion forces. The rev-vdW-DF2 value comes from single points in VASP on r²SCAN's structures and spins, at each charge within 0.5 eV of the lowest in r²SCAN. HSE06's and rev-vdW-DF2's formation energies haven't been checked against measurements.", "r²SCAN": {"program": "VASP, shifted towards our DFT code", "charge": 2, "energy_eV": 7.16}, "HSE06": {"program": "our DFT code", "charge": 2, "energy_eV": 7.39, "by_charge_with_fermi_level_at_valence_band_top_eV": {"+2": 1.6, "+1": 4.73, "0": 8.14, "−2": 16.06}}, "rev-vdW-DF2": {"program": "VASP, shifted towards our DFT code", "charge": 2, "energy_eV": 7.38}, "agreement": {"on_the_sign": "they agree", "spread_eV": 0.23, "spread_as_percent_of_the_mean_size": 3}}, "explaining_quantities": {"about": "These are for the first supercell, and the charges that came out stable, except those whose energy is only an estimate. Each functional relaxes from the last one's structure, and stops once it's predicted to gain under 8 meV more (16 in r²SCAN, after its first step), so distances may be a few hundredths of an Å off its own minimum, or still the last one's. One k-point can split bonds that should be equal, by as much as 6% for a soft centre in a narrow gap, and so a splitting of that size doesn't show a real distortion. A guest's move off its site may be false too. Orbitals are Kohn–Sham ones at the supercell's one k-point, which misses the band edges, and count from that functional's own valence-band top with no correction for the cell's charge, so they aren't transition levels. The nearest atoms needn't all be bonded.", "host_band_edges_on_r²SCAN's_structure_with_the_mean_potentials_aligned": {"r²SCAN": {"valence_band_top_eV": 0.0, "conduction_band_bottom_eV": 4.98}, "HSE06": {"valence_band_top_eV": -0.7, "conduction_band_bottom_eV": 5.09}}, "host_static_permittivity_in_r²SCAN_principal_values": [6.9, 6.9, 6.9], "r²SCAN": {"moments_and_shares": "within VASP's atomic spheres", "nearest_atoms_of_the_replaced_atom_Å": {"B": [1.56, 1.56, 1.56, 1.56]}, "by_charge": {"+2": {"no_atom_moved_in_this_functional": true, "nearest_atoms_Å": {"B": [1.68, 1.78, 1.8, 1.84]}, "largest_move_of_a_host_atom_Å": 0.23, "the_cell's_moment_μB": 0, "highest_filled_orbital": {"eV": -0.37, "percent_on_the_guest": 0}, "lowest_empty_orbital": {"eV": 3.94, "percent_on_the_guest": 2}}, "+1": {"nearest_atoms_Å": {"B": [1.24, 1.92, 1.93, 1.98]}, "guest_off_its_site_Å": 0.46, "largest_move_of_a_host_atom_Å": 0.18, "the_cell's_moment_μB": 1, "moment_on_the_guest_μB": 0.05, "highest_filled_orbital": {"eV": 2.5, "percent_on_the_guest": 9}, "lowest_empty_orbital": {"eV": 3.85, "percent_on_the_guest": 9}}, "0": {"nearest_atoms_Å": {"B": [1.11, 1.92, 1.96, 1.99]}, "guest_off_its_site_Å": 0.67, "largest_move_of_a_host_atom_Å": 0.21, "the_cell's_moment_μB": 0, "highest_filled_orbital": {"eV": 2.36, "percent_on_the_guest": 14}, "lowest_empty_orbital": {"eV": 5.14, "percent_on_the_guest": 1}}, "-2": {"nearest_atoms_Å": {"N": [1.05, 1.89, 1.93], "B": [2.02]}, "guest_off_its_site_Å": 1.93, "largest_move_of_a_host_atom_Å": 1.65, "the_cell's_moment_μB": 0, "highest_filled_orbital": {"eV": 1.75, "percent_on_the_guest": 0}, "lowest_empty_orbital": {"eV": 5.3, "percent_on_the_guest": 1}}}}, "HSE06": {"moments_and_shares": "Hirshfeld's and Voronoi's, in our DFT code", "nearest_atoms_of_the_replaced_atom_Å": {"B": [1.56, 1.56, 1.56, 1.56]}, "by_charge": {"+2": {"nearest_atoms_Å": {"B": [1.68, 1.79, 1.82, 1.86]}, "largest_move_of_a_host_atom_Å": 0.25, "the_cell's_moment_μB": 0, "highest_filled_orbital": {"eV": -0.39, "percent_on_the_guest": 0}, "lowest_empty_orbital": {"eV": 4.86, "percent_on_the_guest": 13}}, "+1": {"nearest_atoms_Å": {"B": [1.23, 1.95, 1.96, 2.0]}, "guest_off_its_site_Å": 0.48, "largest_move_of_a_host_atom_Å": 0.19, "the_cell's_moment_μB": 1, "moment_on_the_guest_μB": 0.08, "highest_filled_orbital": {"eV": 2.91, "percent_on_the_guest": 16}, "lowest_empty_orbital": {"eV": 4.64, "percent_on_the_guest": 15}}, "0": {"nearest_atoms_Å": {"B": [1.11, 1.94, 1.97, 2.0]}, "guest_off_its_site_Å": 0.68, "largest_move_of_a_host_atom_Å": 0.23, "the_cell's_moment_μB": 0, "highest_filled_orbital": {"eV": 2.53, "percent_on_the_guest": 17}, "lowest_empty_orbital": {"eV": 6.06, "percent_on_the_guest": 8}}, "-2": {"nearest_atoms_Å": {"N": [1.04, 1.92, 1.94], "B": [2.02]}, "guest_off_its_site_Å": 1.94, "largest_move_of_a_host_atom_Å": 1.66, "the_cell's_moment_μB": 0, "highest_filled_orbital": {"eV": 1.82, "percent_on_the_guest": 1}, "lowest_empty_orbital": {"eV": 6.26, "percent_on_the_guest": 7}}}}, "DD-RSH-CAM": {"moments_and_shares": "Hirshfeld's and Voronoi's, in our DFT code", "nearest_atoms_of_the_replaced_atom_Å": {"B": [1.56, 1.56, 1.56, 1.56]}, "by_charge": {"+2": {"nearest_atoms_Å": {"B": [1.69, 1.8, 1.83, 1.86]}, "largest_move_of_a_host_atom_Å": 0.26, "the_cell's_moment_μB": 0, "highest_filled_orbital": {"eV": -0.41, "percent_on_the_guest": 0}, "lowest_empty_orbital": {"eV": 5.75, "percent_on_the_guest": 13}}, "+1": {"nearest_atoms_Å": {"B": [1.23, 1.96, 1.97, 2.01]}, "guest_off_its_site_Å": 0.48, "largest_move_of_a_host_atom_Å": 0.2, "the_cell's_moment_μB": 1, "moment_on_the_guest_μB": 0.08, "highest_filled_orbital": {"eV": 3.1, "percent_on_the_guest": 16}, "lowest_empty_orbital": {"eV": 5.51, "percent_on_the_guest": 15}}, "0": {"nearest_atoms_Å": {"B": [1.11, 1.95, 1.97, 2.0]}, "guest_off_its_site_Å": 0.68, "largest_move_of_a_host_atom_Å": 0.23, "the_cell's_moment_μB": 0, "highest_filled_orbital": {"eV": 2.72, "percent_on_the_guest": 17}, "lowest_empty_orbital": {"eV": 6.92, "percent_on_the_guest": 8}}, "-2": {"nearest_atoms_Å": {"N": [1.03, 1.93, 1.95], "B": [2.01]}, "guest_off_its_site_Å": 1.94, "largest_move_of_a_host_atom_Å": 1.66, "the_cell's_moment_μB": 0, "highest_filled_orbital": {"eV": 1.85, "percent_on_the_guest": 1}, "lowest_empty_orbital": {"eV": 7.12, "percent_on_the_guest": 7}}}}}, "structure": {"host": {"relaxed_in": "r²SCAN", "relaxed_by": "our DFT code", "cell": {"a": 3.61}, "sites": [["B", "4a", 0, 0, 0], ["N", "4c", 0.25, 0.25, 0.25]], "starting_structure": "a measured one from the Crystallography Open Database"}, "defect_in_r²SCAN": {"supercell_vectors_Å": [[-7.219, 0.0, 7.219], [0.0, 7.219, 7.219], [-7.219, 7.219, 0.0]], "the_16_nearest_atoms_from_the_guest_by_charge_Å": {"+2": [["B", -0.99, -0.97, -0.96], ["B", 1.04, 1.06, -0.97], ["B", 1.05, -0.99, 1.08], ["B", -1.02, 1.08, 1.09], ["N", 0.02, -1.75, -1.74], ["N", -1.77, 0.04, -1.74], ["N", -1.78, -1.75, 0.05], ["N", 1.81, 0.04, -1.74], ["N", 1.81, -1.75, 0.05], ["N", 0.02, 1.83, -1.74], ["N", 0.02, -1.75, 1.84], ["N", -1.78, 1.84, 0.05], ["N", -1.78, 0.04, 1.84], ["N", 1.81, 1.83, 0.05], ["N", 1.81, 0.04, 1.84], ["N", 0.02, 1.83, 1.84]], "+1": [["B", 0.7, -0.7, 0.74], ["B", 0.69, 1.3, -1.24], ["B", -1.3, -0.7, -1.24], ["B", -1.3, 1.3, 0.73], ["N", 1.55, -1.55, -0.22], ["N", 1.54, 0.27, 1.59], ["N", -0.27, -1.54, 1.59], ["N", 1.5, 0.29, -2.01], ["N", -0.29, -1.5, -2.02], ["N", -2.07, -1.5, -0.23], ["N", 1.5, 2.07, -0.23], ["N", -2.07, 0.29, 1.55], ["N", -0.29, 2.07, 1.55], ["B", 2.43, -0.62, -1.11], ["B", 0.62, -2.43, -1.11], ["B", 2.43, 1.17, 0.68]], "0": [["B", 0.64, -0.61, 0.67], ["B", -1.35, -0.42, -1.3], ["B", 0.46, 1.39, -1.3], ["B", -1.35, 1.38, 0.49], ["N", 1.48, -1.44, -0.32], ["N", -0.36, -1.43, 1.51], ["N", 1.47, 0.4, 1.5], ["N", -0.39, -1.34, -2.12], ["N", 1.38, 0.43, -2.12], ["N", -2.16, -1.34, -0.34], ["N", -2.16, 0.42, 1.42], ["N", 1.38, 2.2, -0.34], ["B", 0.53, -2.27, -1.22], ["N", -0.39, 2.2, 1.42], ["B", 2.31, -0.49, -1.22], ["B", -1.26, -2.27, 0.57]], "-2": [["N", 0.69, -0.58, -0.55], ["N", -1.21, 1.35, -0.54], ["N", -1.21, -0.57, 1.38], ["B", 0.65, 1.33, 1.37], ["B", -0.27, -1.44, -1.41], ["B", 1.54, 0.37, -1.41], ["B", 1.54, -1.44, 0.41], ["B", -2.05, 0.41, -1.36], ["B", -2.05, -1.39, 0.44], ["B", -0.31, 2.18, -1.38], ["N", -1.17, -0.52, -2.3], ["B", -0.31, -1.41, 2.21], ["N", -1.17, -2.33, -0.49], ["B", 1.51, 2.18, 0.33], ["B", 1.51, 0.3, 2.22], ["N", 0.62, 1.27, -2.31]]}}}, "notes": {"on all the methods": ["Charges from +2 to −4 were calculated, in a supercell of 128 atoms whose images lie 10.2 Å apart. There, at one mean-value k-point, away from Γ, VASP relaxed 106 defect structures with PBEsol, and then, with r²SCAN, the best at each charge that the defect held. A relaxation stops, often at its first step in the second functional, once it is predicted to gain under 4 meV more in the first or 8 meV in the second (16 after its first step), and that gain is counted. One that runs out of steps may have up to 50 meV left. The size correction (after Kumagai and Oba) uses a static permittivity of 6.9. Of the structures in PBEsol, 64 began from random distortions, at charges of +2, +1, 0, −1, −2 and −3. Where PBEsol left other forms near the best there, the lowest few were relaxed in r²SCAN too. Last, 14 in PBEsol began from the best structure of a nearby charge. That stage, with its finds carried to nearby charges, lowered the first supercell's own state by 0.36 eV at −1, 1.44 eV at −2 and 0.06 eV at −3. Since the first supercell's size can decide between close structures, one more of them, at a charge of +2, was relaxed in r²SCAN in a larger one too. No clearly lower state came of that.", "Only the nearest neighbours are listed, so longer bonds may be left out.", "Every value leaves out spin–orbit coupling, which in r²SCAN hardly changes the host's gap.", "The host was relaxed with its symmetry kept. On a coarser k-mesh that both codes took, VASP's gap with the supercell's PAW files differs from our DFT code's in HSE06 by −0.008 eV (−0.1%), and in DD-RSH-CAM by −0.005 eV (−0.1%).", "DD-RSH-CAM's share of exact exchange comes from the electronic permittivity in r²SCAN, and wasn't made self-consistent. Fitted to the screening in the random-phase approximation on r²SCAN's bands, its inverse range is 1.65 Å⁻¹.", "The search can still miss a lower structure. In 91 settled defects of a random sample, twelve further random starting structures at each charge that they held lowered the least energy at some Fermi level by over 0.1 eV in 11, in r²SCAN's first supercell. The median of those falls was 0.4 eV (17% of the gap), and the largest 1.9 eV. Counting unstable charges too, 27 of 424 states fell by over 0.1 eV. This record's values include no such further random structures.", "At a charge of −1 and −3, the stage with random starts replaced the search's earlier state, for a gain of under 0.5 eV. That earlier state didn't go on to any larger supercell or hybrid, where it could be the lower. ", "To scale any error here, 0.1 eV is 1.7% of this crystal's gap in HSE06. The tests and other runs of ours that the methods' notes cite mostly used earlier builds of the programs."], "on r²SCAN": ["Aligned by the mean electrostatic potential, HSE06's valence-band top lies 0.70 eV below r²SCAN's, and its conduction-band bottom 0.11 eV above r²SCAN's, whose gap is 4.98 eV with the supercell's settings. Unless it is said below, a deep level stays put while those edges move, so its depth changes by that edge's shift.", "With r²SCAN, VASP also relaxed the states that are stable or nearly so in a larger supercell, of 280 atoms whose images lie 13.0 Å apart, and corrected them likewise. That changed their energies by −0.10 eV at +2, +0.02 eV at +1, +0.05 eV at 0, +0.09 eV at −1 and −0.01 eV at −2. The results include those changes, while the structures and the relaxation that follows a capture are the first cell's. Any other charge takes the change of the nearest one that was repeated. Counting from the valence-band top, the first cell alone gave (+2/+1) at 3.06 eV; (+1/0) at 3.57 eV; (0/−2) at 4.05 eV. A still larger cell might move (+2/+1) by up to as much again, either way.", "The level (0/−2) takes more than one electron at once (negative U), and there the charge −1 lies 0.81 eV higher.", "At a charge of +1, with one unpaired electron and 70% of the atoms' spin on four B, it has 1 B at 1.24 Å, where N had 4 B at 1.56 Å (of which 3 B are now 1.92 to 1.98 Å away), and lies 0.5 Å off the site. At a charge of 0, it has 1 B at 1.11 Å, where N had 4 B at 1.56 Å (of which 3 B are now 1.92 to 1.99 Å away), and lies 0.7 Å off the site. At a charge of −2, it has 1 N at 1.05 Å, where N had 4 B at 1.56 Å (of which 4 B are now 2.02 to 3.15 Å away), and lies 1.9 Å off the site, and one B atom has moved 1.7 Å towards the defect's site.", "Of that relaxation, 0.18 eV is the correction for the cell's size, mostly for the ions' polarisation beyond it. The motion and its forces are only those within the cell. That makes the band 0.95 eV wide at half its height in the cold, and 0.96 eV at 300 K. The two states' parabolas cross 1.2 eV up, which is the classical barrier to capture without light. Any error in HSE06's gap passes into these energies. Stiff modes rule the phonons' mean energy, so the Huang–Rhys factor is a lower bound. In our tests of an earlier version of this method in GaN, emission peaks were 0.15 to 0.9 eV too low, or 4 to 26% of its gap.", "With the Fermi level at the valence-band top, the formation energy is 21.22 eV at a charge of −3 and 27.75 eV at −4. By these runs those charges are never stable, and in a larger cell the defect may not keep them.", "H₂ and N₂ are taken as no richer than at 1000 K and 1 bar, and all else is at 0 K. With the Fermi level less than 0.28 eV above the valence-band top its energy is below zero, so it would form until it had pushed the Fermi level back.", "HSE06 often makes so wide a gap too narrow, by a few tenths of an eV or, in the widest, by over 2 eV, so levels may lie further from one edge or both than is given, and one just inside the true gap may be missed. The edges' error also passes into the formation energies of charged states, and of those with a shallow or localised carrier.", "The chemical potentials rest on energies at 0 K in r²SCAN, by our DFT code, of the elements, the host and any competing phases, each relaxed within its symmetry and searched for lower magnetic states in small cells. Those phases were picked from lists of known and predicted crystals by earlier calculations and learned potentials' estimates, so one may have been missed. Unmeasured cells that seem to be only the host with a little of the guest weren't counted."], "on HSE06": ["Our DFT code then relaxed the perfect cell and seven of the defect's structures in HSE06, on the same lattice. The perfect cell's atoms hardly moved. The valence-band top is the perfect cell's highest level, moved by HSE06's step from its k-point to the true top, and the gap of 5.8 eV is HSE06's by our DFT code.", "At each structure's end our DFT code searched for a lower electronic state, with the net spin free. The atoms were held in that search, so it can miss a state that is lower only once they have moved. For the states that count it found none more than 0.03 eV lower.", "With r²SCAN, VASP also relaxed the states that are stable or nearly so in a larger supercell, of 280 atoms whose images lie 13.0 Å apart, and corrected them likewise. That changed their energies by −0.10 eV at +2, +0.02 eV at +1, +0.05 eV at 0, +0.09 eV at −1 and −0.01 eV at −2. HSE06 wasn't run in that cell, and its energies at those charges are given the same changes. A still larger cell might move a level by up to as much again, either way. Any other charge takes the change of the nearest one that was repeated.", "It takes more than one electron at once (negative U), and there the charge −1 lies 0.98 eV higher.", "At a charge of +2, it has 4 B at 1.68 to 1.86 Å, where N had 4 B at 1.56 Å. At a charge of +1, with one unpaired electron and 61% of the atoms' spin on four B and one H, it has 1 B at 1.23 Å, where N had 4 B at 1.56 Å (of which 3 B are now 1.95 to 2.00 Å away), and lies 0.5 Å off the site. At a charge of 0, it has 1 B at 1.11 Å, where N had 4 B at 1.56 Å (of which 3 B are now 1.94 to 2.00 Å away), and lies 0.7 Å off the site.", "The defect's own relaxation in HSE06 gained 0.01 eV at +2, 0.01 eV at +1, 0.00 eV at 0, 0.02 eV at −1, 0.02 eV at −2, 0.01 eV at −3 and 0.01 eV at −4.", "Of that relaxation, 0.18 eV is the correction for the cell's size, mostly for the ions' polarisation beyond it. The motion and its forces are only those within the cell. That makes the band 0.95 eV wide at half its height in the cold, and 0.95 eV at 300 K. The two states' parabolas cross 1.2 eV up, which is the classical barrier to capture without light. Any error in HSE06's gap passes into these energies. Stiff modes rule the phonons' mean energy, so the Huang–Rhys factor is a lower bound. This hybrid's light, as it's calculated here, wasn't checked against measurement.", "HSE06 often makes so wide a gap too narrow, by a few tenths of an eV or, in the widest, by over 2 eV, so levels may lie further from one edge or both than is given, and one just inside the true gap may be missed."], "on DD-RSH-CAM": ["Our DFT code then relaxed the perfect cell and seven of the defect's structures in DD-RSH-CAM, on the same lattice. The perfect cell's atoms hardly moved. The valence-band top is the perfect cell's highest level, moved by DD-RSH-CAM's step from its k-point to the true top, and the gap of 6.5 eV is DD-RSH-CAM's by our DFT code. DD-RSH-CAM's share of exact exchange falls from 100% at short range to 22% at long range, which is the inverse of the crystal's electronic permittivity, and is half way between at 0.3 Å.", "At each structure's end our DFT code searched for a lower electronic state, with the net spin free. The atoms were held in that search, so it can miss a state that is lower only once they have moved. For the states that count it found none more than 0.03 eV lower.", "With r²SCAN, VASP also relaxed the states that are stable or nearly so in a larger supercell, of 280 atoms whose images lie 13.0 Å apart, and corrected them likewise. That changed their energies by −0.10 eV at +2, +0.02 eV at +1, +0.05 eV at 0, +0.09 eV at −1 and −0.01 eV at −2. DD-RSH-CAM wasn't run in that cell, and its energies at those charges are given the same changes. A still larger cell might move a level by up to as much again, either way. Any other charge takes the change of the nearest one that was repeated.", "It takes more than one electron at once (negative U), and there the charge −1 lies 1.03 eV higher.", "That puts (+2/+1) 2.61 eV, (+1/0) 2.19 eV and (0/−2) 1.77 eV below HSE06's conduction-band bottom.", "At a charge of +2, it has 4 B at 1.69 to 1.86 Å, where N had 4 B at 1.56 Å. At a charge of +1, with one unpaired electron and 61% of the atoms' spin on four B and one H, it has 1 B at 1.23 Å, where N had 4 B at 1.56 Å (of which 3 B are now 1.96 to 2.01 Å away), and lies 0.5 Å off the site. At a charge of 0, it has 1 B at 1.11 Å, where N had 4 B at 1.56 Å (of which 3 B are now 1.95 to 2.00 Å away), and lies 0.7 Å off the site. At a charge of −2, it has 1 N at 1.03 Å, where N had 4 B at 1.56 Å (of which 4 B are now 2.05 to 3.19 Å away), and lies 1.9 Å off the site, and one B atom has moved 1.7 Å towards the defect's site.", "The defect's own relaxation in DD-RSH-CAM gained 0.02 eV at +2, 0.02 eV at +1, 0.01 eV at 0, 0.03 eV at −1, 0.03 eV at −2, 0.02 eV at −3 and 0.02 eV at −4.", "Of that relaxation, 0.19 eV is the correction for the cell's size, mostly for the ions' polarisation beyond it. The motion and its forces are only those within the cell. That makes the band 0.96 eV wide at half its height in the cold, and 0.96 eV at 300 K. The two states' parabolas cross 1.8 eV up, which is the classical barrier to capture without light. Any error in DD-RSH-CAM's gap passes into these energies. Stiff modes rule the phonons' mean energy, so the Huang–Rhys factor is a lower bound. This hybrid's light, as it's calculated here, wasn't checked against measurement."]}, "run_times": ["HSE06 single point, with a search for lower states, in our DFT code, 2 runs (128 atoms): 215 to 221 s each on 8 vCPUs (AMD EPYC, Intel Xeon).", "HSE06 relaxation, with a search for lower states, in our DFT code, 9 runs (128 atoms): 81 to 1,462 s each on 8 vCPUs (AMD EPYC, Intel Xeon).", "HSE06 band edges of the host in our DFT code (2 atoms): 5 s on 16 vCPUs (AMD EPYC).", "DD-RSH-CAM single point, with a search for lower states, in our DFT code, 2 runs (128 atoms): 165 to 271 s each on 8 vCPUs (AMD EPYC, Intel Xeon).", "DD-RSH-CAM relaxation, with a search for lower states, in our DFT code, 9 runs (128 atoms): 178 to 1,808 s each on 8 vCPUs (AMD EPYC, Intel Xeon).", "DD-RSH-CAM band edges of the host in our DFT code (2 atoms): 8 s on 16 vCPUs (AMD EPYC).", "HSE06 single point of a reference in our DFT code, 2 runs (2 atoms): 5 to 8 s each on 8 vCPUs (AMD EPYC).", "r²SCAN single point, with a search for lower states, in our DFT code, 5 runs (128 atoms): 38 to 223 s each on 8 vCPUs (AMD EPYC, Intel Xeon).", "r²SCAN single point of a reference in our DFT code, 2 runs (2 atoms): 3 to 4 s each on 8 vCPUs (AMD EPYC).", "G₀W₀ of the host in our DFT code (2 atoms): 7 s on 16 vCPUs (AMD EPYC).", "G₀W₀ of a doped supercell in our DFT code, 3 runs (128 atoms): 56 to 64 s each on 16 vCPUs (Intel Xeon)."]}